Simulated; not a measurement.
{"formula": "Ba6Sr5", "space_group": "Immm", "property": "electric field gradients and quadrupole couplings", "method": {"name": "r²SCAN", "program": "dft", "known_error": "In our tests on 74 crystals, none a known magnet or with a U, 83 quadrupole couplings lay typically 10% from the measured ones, but small ones can be far off, and in four salts with nearly degenerate d orbitals Fe's Mössbauer splittings were mostly 1.6 to 3 times too large."}, "notes": ["The gradients are those of the magnetic state, whose order, uneven filling of the orbitals or slight distortion can give a site a gradient or an asymmetry that the structure's symmetry forbids."], "caution": "Some of these results are doubtful; see the notes after them.", "values": {"sites": null}, "structure": {"cell": {"a": 7.014, "b": 11.261, "c": 17.628}, "sites": [["Ba", "4g", 0, 0.3122, 0], ["Ba", "8l", 0, 0.1971, 0.3533], ["Sr", "2b", 0, 0.5, 0.5], ["Sr", "4i", 0, 0, 0.1397], ["Sr", "4j", 0.5, 0, 0.2825]], "relaxed_in": "r²SCAN", "starting_structure": "a calculated one from the Alexandria database"}, "ground_state": {"method": "r²SCAN", "program": "dft", "energy_above_hull_meV_per_atom": 55, "magnetic_order": "antiferromagnetic"}, "notes_on_the_results": {"notes": ["The gradients are for atoms at rest. Vzz is the tensor's principal value of largest size, in 10²¹ V/m², and η its asymmetry. C_Q is the size of eQVzz/h, for ¹³⁷Ba, which has spin 3/2 and Q = +236 mb (Stone, IAEA, INDC(NDS)-0833, 2021). A site's number counts its element's sites in the structure's order. None is given as a value, since a gradient at Ba didn't settle.", "The gradient at Ba1 didn't settle, since its Vzz of about +1.01 changes by 0.27 on a coarser mesh of k-points.", "The gradient at Ba2 didn't settle, since its Vzz of about +1.50 changes by 0.61 on a coarser mesh of k-points.", "Vzz at other sites: Sr1 −0.86 to +1.07, Sr2 −0.75 to +0.89 (with η = 0.87, so of unsure sign), Sr3 +2.21 to +2.50. Vzz at Sr1 and Sr2 is unsure, since it changes much with the k-points.", "At another element's site that isn't called unsure, a coarser mesh of k-points may change the gradient by up to a quarter, or by 0.04 × 10²¹ V/m² where it is small.", "The remaining notes are on the crystal's structure and ground state.", "Only some starts reach its moments, and DFT often gives such a metal moments that the real one lacks, so this one's may not be real.", "In its magnetic order, a distortion strains the crystal by up to 0.2% and shifts atoms by up to 0.05 Å, which is averaged out in the structure that is given."]}, "run_times": {"this_property": ["r²SCAN single point with electric field gradients, with its SCF unconverged, 4 runs (44 atoms, spin-polarised): from 31 min (24 k-points) to 60 min (36 k-points) on 16 vCPUs, summing to 2.6 h.", "r²SCAN single point with electric field gradients, 2 runs (44 atoms, spin-polarised): 66 min (24 k-points) and 2.2 h (36 k-points) on 32 vCPUs.", "Together these used 149 vCPU-hours."]}}